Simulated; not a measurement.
{"formula": "Zr2In", "space_group": "P6_3/mmc", "property": "relaxed structure and formation energy", "method": {"name": "r²SCAN", "program": "dft", "known_error": "On alloys and other crystals with few anions or none in our tests, it missed measured formation enthalpies by 0.05 eV per atom and volumes by 1.5% on average. Its competing phases and elements may have used any of our builds. Put on one zero, their energies agreed within 0.13 meV per atom in nine of ten, but about one magnetic run in fifty ended in another state."}, "notes": ["A learned potential took the relaxation's first steps, and DFT finished it. No distortion of lower symmetry was looked for, except any that an order of spins or orbitals brings, so the crystal may be unstable against one.", "The hull is built from a list of measured and predicted phases of these elements, in the same method. Most of those were relaxed by a learned potential and then loosely by DFT, which in a few left the potential's cell as it was.", "In our tests the cohesive energies of 22 transition metals missed by 0.4 eV per atom on average, and a compound carries its elements' errors in proportion.", "The states at the Fermi level are averaged over about 0.1 eV.", "A label such as Zr1 counts that element's sites, in the structure's order.", "The formation energy is relative to ω-Zr (lower in r²SCAN than its usual form) and tetragonal In."], "values": {"formation_energy_eV_per_atom": -0.34, "energy_above_hull_meV_per_atom": 9, "cohesive_energy_eV_per_atom": 4.93, "band_gap_eV": 0.0, "states_at_fermi_level_per_eV_per_atom": 1.06, "unenhanced_sommerfeld_coefficient_mJ_per_K2_per_mol_of_atoms": 2.5, "density_g_per_cm3": 7.35, "volume_Å3_per_atom": 22.37, "magnetic_order": "none", "dimensions_of_bonding": 3, "is_polar": false, "nearest_neighbours_Å": {"Zr–In": 2.92, "Zr–Zr": 3.03}, "neighbours": {"Zr1": "8 Zr (2 at 3.03 and 6 at 3.29 Å) and 6 In at 3.29 Å", "Zr2": "5 In (3 at 2.92 and 2 at 3.03 Å) and 6 Zr at 3.29 Å", "In": "11 Zr (3 at 2.92, 2 at 3.03 and 6 at 3.29 Å)"}, "lowest_mixture_of_other_formulas": [{"formula": "Zr5In3", "space_group": "I4/mcm", "share_of_atoms": 0.667, "formation_energy_eV_per_atom": -0.375, "structure_is_by_analogy": true}, {"formula": "Zr3In", "space_group": "Pm-3m", "share_of_atoms": 0.333, "formation_energy_eV_per_atom": -0.298, "structure_is_from": "the Materials Project"}], "energy_above_that_mixture_meV_per_atom": 9}, "structure": {"cell": {"a": 5.061, "c": 6.051}, "sites": [["Zr", "2a", 0, 0, 0], ["Zr", "2c", "1/3", "2/3", 0.25], ["In", "2d", "1/3", "2/3", 0.75]], "relaxed_in": "r²SCAN", "before_relaxation": {"source": "a calculated one from the Alexandria database", "space_group": "P6_3/mmc", "cell": {"a": 5.072, "c": 6.064}, "sites": [["Zr", "2a", 0, 0, 0], ["Zr", "2c", "1/3", "2/3", 0.25], ["In", "2d", "1/3", "2/3", 0.75]]}}, "notes_on_the_results": {"notes": ["Learned potentials relaxed some other structures of this formula and put them higher, and DFT didn't calculate them. The nearest is in space group I4/mcm, and is estimated to lie about 75 meV per atom higher.", "The relaxed crystal is itself among the listed phases, one built by analogy.", "No lower state came from starting with parallel or opposed spins."]}, "run_times": {"relaxation_and_ground_state": ["The learned potential PET-MAD, first guess at the structure, which DFT may not use (6 atoms): 11 s on 4 vCPUs (AMD EPYC).", "r²SCAN single point, 12 runs: from 5 s (6 atoms, 294 k-points, light settings) to 52 s (12 atoms, 144 k-points, spin-polarised, light settings) on 4 vCPUs, summing to 3.6 min.", "r²SCAN relaxation (6 atoms, 384 k-points, 5 steps): 8 s on 4 vCPUs (AMD EPYC).", "r²SCAN single point with band energies (6 atoms, 448 k-points, bands at 150 k-points): 11 s on 4 vCPUs (AMD EPYC).", "Together these used 16 vCPU-minutes."]}}